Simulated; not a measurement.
{"formula": "Dy2Ni3B6", "space_group": "Cmmm", "property": "Bader charges", "method": {"name": "r²SCAN, with Bader's analysis of the density", "program": "our DFT code", "known_error": "In our tests on ten compounds of lanthanides with 4f in the core, our DFT code's charge on the lanthanide was 0.03 to 0.08 e higher than VASP's, and no other element's differed by more."}, "notes": ["Sites are numbered by element in the order of the structure's list, and are given only where an element's atoms differ by 0.05 e or more.", "A Bader charge is not an oxidation state: in a salt it's usually smaller, and in an alloy it also counts how the atoms share the space.", "Our own script averages the atoms' charges, and gives any maximum of the density on a bond between two like atoms of a non-metal or metalloid to those atoms.", "Electrons between the atoms, as in an electride, count as an atom's unless the density has a maximum there.", "The remaining notes are on the crystal's structure and ground state.", "Dy is calculated as trivalent, with its 4f electrons held in the core, so their moment and levels are left out. Its PAW file is pslibrary's, regenerated with an added f projector that was set by agreement with VASP."], "caution": "The crystal's structure or ground state is in some doubt; see the notes after the results.", "values": {"mean_charges_e": {"Dy": 1.72, "Ni": -0.13, "B": -0.51}, "charges_of_unlike_sites_e": {"B1": -0.46, "B2": -0.53}, "mean_basin_volumes_Å3": {"Dy": 13.6, "Ni": 11.3, "B": 8.9}}, "structure": {"cell": {"a": 7.694, "b": 8.627, "c": 3.455}, "sites": [["Dy", "4i", 0, 0.2249, 0], ["Ni", "2c", 0.5, 0, 0.5], ["Ni", "4g", 0.2736, 0, 0], ["B", "4h", 0.1133, 0, 0.5], ["B", "8q", 0.2344, 0.3508, 0.5]], "relaxed_in": "r²SCAN", "starting_structure": "a calculated one from the Materials Project"}, "ground_state": {"method": "r²SCAN", "program": "our DFT code", "energy_above_hull_meV_per_atom": 4, "magnetic_order_without_4f_moments": "ferromagnetic", "kind_of_order_is_decided_in_this_method": false}, "notes_on_the_results": {"notes": ["The remaining notes are on the crystal's structure and ground state.", "The magnetic order is undecided, since the lowest states are too close to rank with confidence. DFT often gives a metal weak moments, outside its 4f shells, that the real one lacks, so this one's may not be real."]}, "run_times": {"this_property": ["Our DFT code, r²SCAN single point with Bader charges (11 atoms, 840 k-points, spin-polarised): 50 s on 16 vCPUs (AMD EPYC)."]}}